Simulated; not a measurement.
{"formula": "ZnInGaSe2S2", "space_group": "P1", "property": "Bader charges", "method": {"name": "r²SCAN, with Bader's analysis of the density", "program": "our DFT code", "known_error": "In our tests on over 100 crystals, our DFT code's and VASP's mean charges of an element differed by 0.01 e in the median, and by about 0.3 e at most, in perchlorates, where our DFT code's match a calculation with all the electrons."}, "notes": ["A Bader charge is not an oxidation state: in a salt it's usually smaller, and in an alloy it also counts how the atoms share the space.", "Our own script averages the atoms' charges, and gives any maximum of the density on a bond between two like atoms of a non-metal or metalloid to those atoms.", "The remaining notes are on the crystal's structure and ground state.", "The gap in r²SCAN is typically 20 to 30% too narrow, by our tests."], "structure": {"cell": {"a": 5.618, "b": 5.656, "c": 6.658, "alpha": 114.23, "beta": 114.97, "gamma": 89.98}, "sites": [["Zn", "1a", 0, 0, 0], ["In", "1a", 0.5018, 0.4853, 0.0034], ["Ga", "1a", 0.7405, 0.2395, 0.5017], ["Se", "1a", 0.105, 0.6187, 0.7214], ["Se", "1a", 0.908, 0.8835, 0.2814], ["S", "1a", 0.3744, 0.3546, 0.2646], ["S", "1a", 0.631, 0.1053, 0.7386]], "relaxed_in": "r²SCAN", "starting_structure": "a calculated one from the Open Quantum Materials Database"}, "values": {"mean_charges_e": {"Zn": 0.89, "In": 1.25, "Ga": 1.2, "Se": -0.76, "S": -0.91}, "mean_basin_volumes_Å3": {"Zn": 14.2, "In": 19.8, "Ga": 13.5, "Se": 32.3, "S": 29.4}}, "ground_state": {"method": "r²SCAN", "program": "our DFT code", "energy_above_hull_meV_per_atom": 18, "magnetic_order": "none"}, "run_times": {"this_property": ["Our DFT code, r²SCAN single point with Bader charges (7 atoms, 280 k-points): 18 s on 16 vCPUs (AMD EPYC)."]}}